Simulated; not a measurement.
{"formula": "Ba4GaI2Br", "space_group": "P2/m", "property": "optical response and colour of a metal", "method": {"name": "r²SCAN+rVV10", "program": "dft", "known_error": "In our tests on 21 metals, its reflectance near 633 nm missed the measured one by 4 percentage points in the median, but by 19 to 28 in copper, TiN and AuAl₂, and in an earlier test by 38 in VN."}, "notes": ["The spectrum is that of independent particles, without local fields or spin–orbit coupling. The free electrons' damping isn't calculated, but taken as 0.1 eV. The transitions between bands are smeared by 0.1 eV, and their lifetimes, which would smooth peaks and dips, are left out.", "A reflectance is a flat surface's at normal incidence, and the colour is that of its mirror reflection in daylight. They and ε are means over polarisations. The film is free-standing and has that mean ε, and the sunlight is AM1.5G. The sphere is far smaller than the wavelength, and a value for a range is a mean over photon energy.", "The lowest plasmon is taken as the first energy at which ε₁ rises through zero with an ε₂ under 2, or under 5 if that zero is sharp. The strongest peak of energy loss can lie far higher. Over 8 eV ε₁ often grazes zero, so the plasmon can be many eV wide, and another zero could have counted. Its energy hasn't been tested against measurement."], "values": {"unscreened_plasma_energy_of_free_electrons_eV": 1.78, "least_unscreened_plasma_energy_over_polarisations_eV": 1.68, "polarisation_of_plasmon_and_onset": "in the direction in which the crystal conducts best", "lowest_plasmon_eV": 10.31, "interband_onset_eV": null, "reflectance_percent": {"450 nm": 17, "550 nm": 21, "633 nm": 24, "650 nm": 26}, "permittivity_at_633_nm": {"ε1": 1.1, "ε2": 4.1}, "interband_ε2": {"0.5 eV": 28, "0.75 eV": 16, "1 eV": 11, "1.25 eV": 7.9, "1.5 eV": 5.7, "2 eV": 4.0, "3 eV": 2.7, "5 eV": 2.1}, "colour_CIELAB": {"L*": 53, "a*": 0, "b*": 8, "C*": 8}, "sunlight_absorbed_by_an_opaque_piece_percent": 67, "daylight_through_a_10_nm_film_percent": 66, "width_of_hyperbolic_range_eV": 0.0, "absorption_of_a_small_sphere_in_water_um2_per_um3": {"400 to 700 nm": 23, "700 to 1350 nm": 17}, "mean_interband_ε2_from_800_to_2500_nm": 12}, "structure": {"cell": {"a": 8.4, "b": 4.686, "c": 8.786, "beta": 107.71}, "sites": [["Ba", "2m", 0.2463, 0, 0.7764], ["Ba", "2n", 0.2336, 0.5, 0.2241], ["Ga", "1a", 0, 0, 0], ["I", "1f", 0, 0.5, 0.5], ["I", "1g", 0.5, 0, 0.5], ["Br", "1e", 0.5, 0.5, 0]], "relaxed_in": "r²SCAN+rVV10", "starting_structure": "a calculated one from the Alexandria database"}, "ground_state": {"method": "r²SCAN+rVV10", "program": "dft", "energy_above_hull_meV_per_atom": 17, "magnetic_order": "none"}, "notes_on_the_results": {"notes": ["The free electrons' plasma energy is 1.78 eV (1.9 at 51° from c, 1.7 along b and 1.7 at 33° from a). The plasmon is given for light polarised in the direction in which the crystal conducts best. That polarisation's ε₁ first rises through zero at 1.01 eV, but with an ε₂ of 8.2 that is too damped to count as a plasmon. The lowest zero that is sharp, or has little loss, is the plasmon at 10.31 eV.", "For light polarised in the direction in which the crystal conducts best, the ε₂ of the transitions between bands is already over 1 at 0.3 eV, the lowest energy that is looked at, so no onset is given. A clear window, in which it stays under 1 just above the plasmon, is looked for only where the plasmon lies under 5 eV.", "At 633 nm, depending on the polarisation, the reflectance runs from 21 to 26%, a contrast of 5 points.", "Between 0.5 and 5 eV, a small sphere of it in water absorbs with its most prominent peak at 4.16 eV, where its cross-section for each volume is 32 μm² per μm³ and ε is 1.1 + 2.9i for the polarisation that absorbs most. The sphere's plasmon needs ε₁ near −3.5 and a small ε₂.", "From 0.3 eV, the lowest energy that is looked at, to 1.91 eV, ε₁ is negative for one polarisation and positive for another, and that is the widest of several such stretches. But to count as hyperbolic it has to be larger in size than ε₂ in both, and no such range is 0.05 eV wide. Within that stretch it comes nearest at 1.56 eV, where ε is −2.2 + 4.0i along b and 2.6 + 5.7i at 30° from c."]}, "run_times": {"this_property": ["r²SCAN+rVV10 single point with independent-particle optics (8 atoms, 200 k-points, 100-point k-mesh for the optics, 154 bands, k·p interpolation between the k-points): 62 s on 16 vCPUs (Intel Xeon)."]}}